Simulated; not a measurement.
{"formula": "Ra2HgF8", "space_group": "Immm", "property": "relaxed structure and formation energy", "method": {"name": "r²SCAN", "program": "dft", "known_error": "On oxides and halides in our tests, it missed measured formation enthalpies by 0.07 eV per atom and volumes by 1% on average."}, "notes": ["A learned potential took the relaxation's first steps, and DFT finished it. No distortion of lower symmetry was looked for, except any that an order of spins or orbitals brings, so the crystal may be unstable against one.", "The values with spin–orbit coupling rest on a further run, with no atom moved and the spins started along c. All the others leave it out.", "The hull is built from a list of measured and predicted phases of these elements, in the same method. Most of those were relaxed by a learned potential and then loosely by DFT, which in a few left the potential's cell as it was.", "The states at the Fermi level are averaged over about 0.1 eV.", "A label such as F1 counts that element's sites, in the structure's order.", "The formation energy is relative to bcc Ra, solid Hg and F₂ molecules.", "Our list of phases has no other structure of this formula, so none was compared.", "Nearly all the compounds of Ra from which the hull is built are copies of like elements' compounds, so a missing competing phase is likelier than usual.", "Radium has no stable isotope, so this crystal is radioactive.", "Without a U, r²SCAN can turn an insulating oxide or halide with moments into a metal.", "r²SCAN can give a metal moments that are too large, or that the real one lacks, and can choose the wrong order."], "caution": "Some of these results are doubtful; see the notes after them.", "structure": {"cell": {"a": 4.784, "b": 5.442, "c": 13.838}, "sites": [["Ra", "4i", 0, 0, 0.3324], ["Hg", "2a", 0, 0, 0], ["F", "4h", 0, 0.2639, 0.5], ["F", "4j", 0.5, 0, 0.2282], ["F", "8l", 0, 0.2415, 0.1087]], "relaxed_in": "r²SCAN", "before_relaxation": {"source": "a guess, made by putting other elements into another crystal's structure, with its cell estimated from like compounds, by learned potentials and a fit to DFT's volumes", "space_group": "Immm", "cell": {"a": 4.666, "b": 5.502, "c": 13.611}, "sites": [["Ra", "4i", 0, 0, 0.3329], ["Hg", "2a", 0, 0, 0], ["F", "4h", 0, 0.2548, 0.5], ["F", "4j", 0.5, 0, 0.2151], ["F", "8l", 0, 0.2482, 0.1243]]}}, "values": {"formation_energy_eV_per_atom": -2.715, "energy_above_hull_meV_per_atom": 15, "cohesive_energy_eV_per_atom": 3.66, "band_gap_eV": 0.0, "states_at_fermi_level_per_eV_per_atom": 0.58, "unenhanced_sommerfeld_coefficient_mJ_per_K2_per_mol_of_atoms": 1.38, "density_g_per_cm3": 7.42, "volume_Å3_per_atom": 16.38, "magnetic_order": "ferromagnetic", "kind_of_order_is_decided_in_this_method": false, "net_moment_μB_per_formula_unit": 0.7, "formation_energy_with_spin_orbit_eV_per_atom": -2.723, "band_gap_with_spin_orbit_eV": 0.0, "states_at_fermi_level_with_spin_orbit_per_eV_per_atom": 0.59, "dimensions_of_bonding": 3, "is_polar": false, "nearest_neighbours_Å": {"Hg–F": 2.0, "F–F": 2.57, "Ra–F": 2.73}, "neighbours": {"Ra": "12 F (10 at 2.73 to 2.89 and 2 at 3.36 Å) [distorted RaF₁₂ anticuboctahedron]", "Hg": "8 F (4 at 2.00 and 4 at 2.72 Å) [HgF₄ square, angles 82 to 98°]", "F1": "1 F at 2.57 Å, 2 Hg at 2.72 Å and 2 Ra at 2.73 Å", "F2": "2 F at 2.66 Å and 4 Ra (2 at 2.79 and 2 at 2.85 Å)", "F3": "1 Hg at 2.00 Å and 3 Ra (2 at 2.89 and 1 at 3.36 Å)"}, "lowest_mixture_of_other_formulas": [{"formula": "RaHgF6", "space_group": "R-3m", "share_of_atoms": 0.727, "formation_energy_eV_per_atom": -2.227, "structure_is_by_analogy": true}, {"formula": "RaF2", "space_group": "Fm-3m", "share_of_atoms": 0.273, "formation_energy_eV_per_atom": -4.072}], "energy_above_that_mixture_meV_per_atom": 15}, "notes_on_the_results": {"notes": ["Through its 12 F, Ra shares faces with 6 Ra, edges with 1 Ra and 5 Hg, and corners with 2 Ra. Through its 8 F, Hg shares edges with 10 Ra and 2 Hg.", "The relaxed crystal is itself among the listed phases, one built by analogy with a form of Ba₂HgF₈.", "The magnetic order is undecided, since the lowest states are too close to rank with confidence."]}, "run_times": {"relaxation_and_ground_state": ["The learned potential PET-MAD, first guess at the structure, which DFT may not use (11 atoms): 14 s on 4 vCPUs (AMD EPYC).", "r²SCAN single point, 5 runs (11 atoms): from 12 s (120 k-points, light settings) to 59 s (120 k-points, spin-polarised, light settings) on 4 vCPUs (Intel Xeon), summing to 3.0 min.", "r²SCAN single point, 10 runs (spin-polarised): from 15 s (22 atoms, 64 k-points, light settings) to 85 s (22 atoms, 240 k-points) on 16 vCPUs, summing to 6.3 min.", "r²SCAN relaxation (11 atoms, 240 k-points, spin-polarised, 10 steps): 3.4 min on 16 vCPUs (Intel Xeon).", "r²SCAN single point with band energies, 2 runs (11 atoms, 480 k-points, spin-polarised): 26 s (bands at 12 k-points) and 2.0 min (bands at 220 k-points) on 16 vCPUs.", "r²SCAN single point with density of states (11 atoms, 128 k-points, 1,024-point k-mesh for the density of states, spin-polarised): 27 s on 16 vCPUs (Intel Xeon).", "r²SCAN+SOC single point with density of states (11 atoms, 128 k-points, 1,024-point k-mesh for the density of states): 3.8 min on 16 vCPUs (Intel Xeon).", "Together these used 4.6 vCPU-hours."]}}